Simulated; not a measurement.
{"series": "Al on In in In₂O₃", "what_changes": "the dopant's concentration, and with it the shape of its ordered array", "about": "These values are gathered from the members' own records, and the series may have further members that aren't given here. A pair of members is compared in the methods that have both. The methods disagree on it if two put it in opposite orders, each by more than any stated margin, and it's otherwise too close to tell if one is within that margin. Signs are counted likewise. A percentage is null where the mean size is within the margin. Agreement between methods doesn't show that they're right.", "quantities": [{"quantity": "free electrons for each dopant, with holes negative", "methods_and_checks": ["Plane-wave PAW calculations in VASP 6.6.1 (our patched build) of ordered supercells with the undoped lattice, on r²SCAN's structures (with rVV10 in a layered host), with no spin–orbit coupling. Our own script unfolds their bands onto the host's."], "members": [{"member": "1.56% of the In sites (4.8×10²⁰ cm⁻³)", "note": "It takes the site In 8b, beside 6 O. Another site or form lies close, and the other methods might prefer it.", "r²SCAN": 0.0, "TASK": 0.0, "LAK": 0.0}, {"member": "3.12% of the In sites (9.5×10²⁰ cm⁻³)", "note": "It takes the site In 8b, beside 6 O. Another site or form lies close, and the other methods might prefer it.", "HSE06": 0.0, "r²SCAN": 0.0, "TASK": 0.0, "LAK": 0.0}, {"member": "6.25% of the In sites (1.9×10²¹ cm⁻³)", "note": "It takes the site In 8b, beside 6 O. Another site or form lies close, and the other methods might prefer it. In r²SCAN, TASK and LAK other states lie between the host's edges, so the cell's own gap is narrower.", "HSE06": 0.0, "r²SCAN": 0.0, "TASK": 0.0, "LAK": 0.0}], "agreement": {"margin": 0.15, "all methods": {"on_each_member's_sign": {"agree": 0, "disagree": 0, "too_close_to_tell": 3}, "on_each_pair's_order": {"agree": 0, "disagree": 0, "too_close_to_tell": 3}}, "TASK against r²SCAN": {"on_each_member's_sign": {"agree": 0, "disagree": 0, "too_close_to_tell": 3}, "on_each_pair's_order": {"agree": 0, "disagree": 0, "too_close_to_tell": 3}, "mean_difference": 0.0, "mean_absolute_difference_as_percent_of_the_mean_size": null, "mean_absolute_difference_in_changes_between_members_as_percent_of_their_mean_size": null}, "LAK against r²SCAN": {"on_each_member's_sign": {"agree": 0, "disagree": 0, "too_close_to_tell": 3}, "on_each_pair's_order": {"agree": 0, "disagree": 0, "too_close_to_tell": 3}, "mean_difference": 0.0, "mean_absolute_difference_as_percent_of_the_mean_size": null, "mean_absolute_difference_in_changes_between_members_as_percent_of_their_mean_size": null}, "HSE06 against r²SCAN": {"on_each_member's_sign": {"agree": 0, "disagree": 0, "too_close_to_tell": 2}, "on_each_pair's_order": {"agree": 0, "disagree": 0, "too_close_to_tell": 1}, "mean_difference": 0.0, "mean_absolute_difference_as_percent_of_the_mean_size": null, "mean_absolute_difference_in_changes_between_members_as_percent_of_their_mean_size": null}}}, {"quantity": "the gap between the cell's own filled and empty bands, at the undoped lattice, in eV", "methods_and_checks": ["Plane-wave PAW calculations in VASP 6.6.1 (our patched build) of ordered supercells with the undoped lattice, on r²SCAN's structures (with rVV10 in a layered host), with no spin–orbit coupling. Our own script unfolds their bands onto the host's. It's over the k-points that were run, and counts the dopant's own bands. It's negative where they overlap, and isn't given where the carriers are clearly free or a band is partly filled. "], "members": [{"member": "1.56% of the In sites (4.8×10²⁰ cm⁻³)", "note": "It takes the site In 8b, beside 6 O. Another site or form lies close, and the other methods might prefer it.", "r²SCAN": 1.625, "TASK": 2.643, "LAK": 1.883}, {"member": "3.12% of the In sites (9.5×10²⁰ cm⁻³)", "note": "It takes the site In 8b, beside 6 O. Another site or form lies close, and the other methods might prefer it.", "HSE06": 2.564, "r²SCAN": 1.632, "TASK": 2.654, "LAK": 1.886}, {"member": "6.25% of the In sites (1.9×10²¹ cm⁻³)", "note": "It takes the site In 8b, beside 6 O. Another site or form lies close, and the other methods might prefer it. In r²SCAN, TASK and LAK other states lie between the host's edges, so the cell's own gap is narrower.", "HSE06": 2.541, "r²SCAN": 1.597, "TASK": 2.617, "LAK": 1.84}], "agreement": {"margin": 0.01, "all methods": {"on_each_member's_sign": {"agree": 3, "disagree": 0}, "on_each_pair's_order": {"agree": 2, "disagree": 0, "too_close_to_tell": 1}}, "TASK against r²SCAN": {"on_each_member's_sign": {"agree": 3, "disagree": 0}, "on_each_pair's_order": {"agree": 2, "disagree": 0, "too_close_to_tell": 1}, "mean_difference": 1.02, "mean_absolute_difference_as_percent_of_the_mean_size": 63.0, "mean_absolute_difference_in_changes_between_members_as_percent_of_their_mean_size": 11.4}, "LAK against r²SCAN": {"on_each_member's_sign": {"agree": 3, "disagree": 0}, "on_each_pair's_order": {"agree": 2, "disagree": 0, "too_close_to_tell": 1}, "mean_difference": 0.252, "mean_absolute_difference_as_percent_of_the_mean_size": 15.6, "mean_absolute_difference_in_changes_between_members_as_percent_of_their_mean_size": 42.9}, "HSE06 against r²SCAN": {"on_each_member's_sign": {"agree": 2, "disagree": 0}, "on_each_pair's_order": {"agree": 1, "disagree": 0}, "mean_difference": 0.938, "mean_absolute_difference_as_percent_of_the_mean_size": 58.1, "mean_absolute_difference_in_changes_between_members_as_percent_of_their_mean_size": 34.3}}}, {"quantity": "the change in the gap between the host's band edges, at the undoped lattice, in eV", "methods_and_checks": ["Plane-wave PAW calculations in VASP 6.6.1 (our patched build) of ordered supercells with the undoped lattice, on r²SCAN's structures (with rVV10 in a layered host), with no spin–orbit coupling. Our own script unfolds their bands onto the host's. None of these functionals has the carriers' dynamical screening, which narrows a real doped crystal's gap, and only the hybrid has part of their exchange. The gap's narrowing by carriers missed our check: for Si in β-Ga₂O₃ and Zn in GaAs, HSE06 gave only about 12% of that inferred from measurements, and the meta-GGAs about 5%. For 11 isovalent dopants in tetrahedral hosts and In₂O₃, HSE06's change of gap, with the lattice free, always had the measured sign, and a median error of 0.02 eV, or 18% (15 to 34% in the meta-GGAs). It missed our check on the differences between one host's dopants. The array's shape matters. For 147 dopants in two shapes of cell, scaled to one concentration, r²SCAN's change of gap differed by a median of 0.012 eV (28% of it), and for one in ten by over 0.04 eV, or more than its own size. The edges are the host's own, at 0.19 of the way from Γ to H and at Γ, and each is the mean of any states that the dopant splits, at one k-point of the cell. Its own states, a split-off one or another valley may lie further into the gap."], "members": [{"member": "1.56% of the In sites (4.8×10²⁰ cm⁻³)", "note": "It takes the site In 8b, beside 6 O. Another site or form lies close, and the other methods might prefer it.", "r²SCAN": 0.0, "TASK": 0.0, "LAK": -0.005}, {"member": "3.12% of the In sites (9.5×10²⁰ cm⁻³)", "note": "It takes the site In 8b, beside 6 O. Another site or form lies close, and the other methods might prefer it.", "HSE06": -0.007, "r²SCAN": -0.002, "TASK": -0.005, "LAK": -0.011}, {"member": "6.25% of the In sites (1.9×10²¹ cm⁻³)", "note": "It takes the site In 8b, beside 6 O. Another site or form lies close, and the other methods might prefer it. In r²SCAN, TASK and LAK other states lie between the host's edges, so the cell's own gap is narrower.", "HSE06": 0.003, "r²SCAN": 0.014, "TASK": 0.014, "LAK": -0.005}], "agreement": {"margin": 0.01, "all methods": {"on_each_member's_sign": {"agree": 0, "disagree": 0, "too_close_to_tell": 3}, "on_each_pair's_order": {"agree": 0, "disagree": 0, "too_close_to_tell": 3}}, "TASK against r²SCAN": {"on_each_member's_sign": {"agree": 1, "disagree": 0, "too_close_to_tell": 2}, "on_each_pair's_order": {"agree": 2, "disagree": 0, "too_close_to_tell": 1}, "mean_difference": -0.001, "mean_absolute_difference_as_percent_of_the_mean_size": null, "mean_absolute_difference_in_changes_between_members_as_percent_of_their_mean_size": 18.8}, "LAK against r²SCAN": {"on_each_member's_sign": {"agree": 0, "disagree": 0, "too_close_to_tell": 3}, "on_each_pair's_order": {"agree": 0, "disagree": 0, "too_close_to_tell": 3}, "mean_difference": -0.011, "mean_absolute_difference_as_percent_of_the_mean_size": null, "mean_absolute_difference_in_changes_between_members_as_percent_of_their_mean_size": 87.5}, "HSE06 against r²SCAN": {"on_each_member's_sign": {"agree": 0, "disagree": 0, "too_close_to_tell": 2}, "on_each_pair's_order": {"agree": 0, "disagree": 0, "too_close_to_tell": 1}, "mean_difference": -0.008, "mean_absolute_difference_as_percent_of_the_mean_size": null, "mean_absolute_difference_in_changes_between_members_as_percent_of_their_mean_size": 37.5}}}, {"quantity": "the change in the gap once the lattice is free, in eV", "methods_and_checks": ["Plane-wave PAW calculations in VASP 6.6.1 (our patched build) of ordered supercells with the undoped lattice, on r²SCAN's structures (with rVV10 in a layered host), with no spin–orbit coupling. Our own script unfolds their bands onto the host's. None of these functionals has the carriers' dynamical screening, which narrows a real doped crystal's gap, and only the hybrid has part of their exchange. The gap's narrowing by carriers missed our check: for Si in β-Ga₂O₃ and Zn in GaAs, HSE06 gave only about 12% of that inferred from measurements, and the meta-GGAs about 5%. For 11 isovalent dopants in tetrahedral hosts and In₂O₃, HSE06's change of gap, with the lattice free, always had the measured sign, and a median error of 0.02 eV, or 18% (15 to 34% in the meta-GGAs). It missed our check on the differences between one host's dopants. The array's shape matters. For 147 dopants in two shapes of cell, scaled to one concentration, r²SCAN's change of gap differed by a median of 0.012 eV (28% of it), and for one in ten by over 0.04 eV, or more than its own size. The edges are the host's own, at 0.19 of the way from Γ to H and at Γ, and each is the mean of any states that the dopant splits, at one k-point of the cell. Its own states, a split-off one or another valley may lie further into the gap. To that is added the undoped host's change of gap, in r²SCAN, under the strain that would free the doped cell."], "members": [{"member": "1.56% of the In sites (4.8×10²⁰ cm⁻³)", "note": "It takes the site In 8b, beside 6 O. Another site or form lies close, and the other methods might prefer it.", "r²SCAN": 0.033, "TASK": 0.033, "LAK": 0.028}, {"member": "3.12% of the In sites (9.5×10²⁰ cm⁻³)", "note": "It takes the site In 8b, beside 6 O. Another site or form lies close, and the other methods might prefer it.", "HSE06": 0.059, "r²SCAN": 0.064, "TASK": 0.061, "LAK": 0.055}, {"member": "6.25% of the In sites (1.9×10²¹ cm⁻³)", "note": "It takes the site In 8b, beside 6 O. Another site or form lies close, and the other methods might prefer it. In r²SCAN, TASK and LAK other states lie between the host's edges, so the cell's own gap is narrower.", "HSE06": 0.132, "r²SCAN": 0.144, "TASK": 0.143, "LAK": 0.124}], "agreement": {"margin": 0.01, "all methods": {"on_each_member's_sign": {"agree": 3, "disagree": 0}, "on_each_pair's_order": {"agree": 3, "disagree": 0}}, "TASK against r²SCAN": {"on_each_member's_sign": {"agree": 3, "disagree": 0}, "on_each_pair's_order": {"agree": 3, "disagree": 0}, "mean_difference": -0.00133, "mean_absolute_difference_as_percent_of_the_mean_size": 1.7, "mean_absolute_difference_in_changes_between_members_as_percent_of_their_mean_size": 2.7}, "LAK against r²SCAN": {"on_each_member's_sign": {"agree": 3, "disagree": 0}, "on_each_pair's_order": {"agree": 3, "disagree": 0}, "mean_difference": -0.0113, "mean_absolute_difference_as_percent_of_the_mean_size": 14.1, "mean_absolute_difference_in_changes_between_members_as_percent_of_their_mean_size": 13.5}, "HSE06 against r²SCAN": {"on_each_member's_sign": {"agree": 2, "disagree": 0}, "on_each_pair's_order": {"agree": 1, "disagree": 0}, "mean_difference": -0.0085, "mean_absolute_difference_as_percent_of_the_mean_size": 8.2, "mean_absolute_difference_in_changes_between_members_as_percent_of_their_mean_size": 8.7}}}, {"quantity": "the lattice's mean linear strain over the dopants' density, in Å³", "methods_and_checks": ["r²SCAN in VASP 6.6.1 (our patched build): the stress of an ordered supercell, relaxed at the undoped lattice, over the host's stiffness. Against measured lattices, for 17 dopants in Si, Ge, diamond, GaAs, GaSb and two oxides, the median error in the strain over the dopants' density was 0.25 Å³, or 9%, with every sign right, which passed our check. In those oxides, Nb's in SrTiO₃ was 1% too large, and Sn's in In₂O₃ 37% too small. It has no layered host."], "members": [{"member": "1.56% of the In sites (4.8×10²⁰ cm⁻³)", "note": "It takes the site In 8b, beside 6 O. Another site or form lies close, and the other methods might prefer it.", "r²SCAN": -4.04}, {"member": "3.12% of the In sites (9.5×10²⁰ cm⁻³)", "note": "It takes the site In 8b, beside 6 O. Another site or form lies close, and the other methods might prefer it.", "r²SCAN": -4.04}, {"member": "6.25% of the In sites (1.9×10²¹ cm⁻³)", "note": "It takes the site In 8b, beside 6 O. Another site or form lies close, and the other methods might prefer it. In r²SCAN, TASK and LAK other states lie between the host's edges, so the cell's own gap is narrower.", "r²SCAN": -3.98}]}]}